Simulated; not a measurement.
{"formula": "FePt3", "space_group": "Pm-3m", "property": "surface energy and work function", "of": {"face": "(1 1 0)", "termination": "half a plane of FePt, with 2 Pt at 1.38 Å beneath it as cut"}, "method": {"name": "r²SCAN on a slab", "program": "dft", "known_error": "In our r²SCAN tests on four faces of Fe and Ni, work functions were 0.25 to 1.0 eV too low, and Fe's mean surface energy matched measurement; other magnets' are untested."}, "notes": ["The slab was started in the crystal's magnetic order, and no other was tried at the face.", "The surface stress is rough: in our test on one face of a metal, it went from 0.8 to 1.9 N/m with the mesh and the thickness.", "The moments are sizes, for each element's outermost atoms, however deep those lie. Each is within a sphere whose radius is about 0.4 of its atom's shortest bond, so a change in that bond at the face changes the value by that alone.", "The cut leaves half of one plane on each side, and a face that ends in a whole plane can have very different values.", "The cut breaks 28.2 Fe–Pt (2.74 to 2.76 Å) and 28.2 Pt–Pt (2.74 to 2.76 Å) bonds per nm², for the two new faces together.", "The slab is bare and stoichiometric. A learned potential (PET-OMat) chose its cut and starting positions, from which r²SCAN relaxed it. A reconstruction may have been missed, and no other thickness was tried.", "The values leave out spin–orbit coupling.", "The remaining notes are on the crystal's structure and ground state.", "A non-collinear magnetic order, of which none was calculated, may be lower.", "r²SCAN can give a metal moments that are too large, or that the real one lacks, and can choose the wrong order."], "caution": "The crystal's structure or ground state is in some doubt; see the notes after the results.", "structure": {"cell": {"a": 3.884}, "sites": [["Fe", "1a", 0, 0, 0], ["Pt", "3c", 0, 0.5, 0.5]], "relaxed_in": "r²SCAN", "starting_structure": "a measured one from the Crystallography Open Database", "slab": {"atoms": 32, "thickness_A": 11.0, "surface_cell": {"a": 5.52, "b": 7.7, "gamma": 90.0}}}, "values": {"surface_energy_J_per_m2": 2.24, "work_function_eV": 5.0, "tensile_surface_stress_averaged_over_directions_N_per_m": 2.9, "outer_atoms_move_out_from_slab_middle_A": {"Fe": -0.25, "Pt": -0.16}, "moment_within_spheres_of_topmost_atoms_μB": {"Fe": 3.59}, "their_moment_within_spheres_in_the_crystal_μB": {"Fe": 3.61}}, "ground_state": {"method": "r²SCAN", "program": "dft", "energy_above_hull_meV_per_atom": 0, "magnetic_order": "antiferromagnetic"}, "notes_on_the_results": {"notes": ["Another cut of this face gives 2.23 J/m², as the mean of its two sides.", "The remaining notes are on the crystal's structure and ground state.", "Learned potentials relaxed some other structures of this formula and put them higher, and DFT didn't calculate them, so one may still be lower.", "In its magnetic order, a distortion strains the crystal by up to 0.8%, which is averaged out in the structure that is given."]}, "run_times": {"this_property": ["The learned potential PET-OMat, first guess at the structure, which DFT may not use (8 atoms): 8 s on 4 vCPUs (AMD EPYC).", "The learned potential PET-OMat, screening and relaxations of candidate slabs, 3 runs (at most 96 atoms): from 30 s (1 face) to 68 s (8 faces) on 16 vCPUs (Intel Xeon), summing to 2.1 min.", "r²SCAN relaxation in a fixed cell, 4 runs (spin-polarised, cell with vacuum): from 95 s (16 atoms, 100 k-points, 4 steps) to 18 min (32 atoms, 35 k-points, 6 steps) on 16 vCPUs, summing to 39 min.", "r²SCAN single point, 7 runs (spin-polarised): from 18 s (8 atoms, 1,764 k-points) to 18 min (32 atoms, 80 k-points, cell with vacuum) on 16 vCPUs, summing to 51 min.", "Together these used 25 vCPU-hours.", "These runs were for 4 cuts of its faces together."]}}